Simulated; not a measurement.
{"formula": "Ca2Ag7", "space_group": "Cmcm", "property": "electric field gradients and quadrupole couplings", "method": {"name": "r²SCAN", "program": "dft", "known_error": "In our tests on 74 crystals, 83 quadrupole couplings of various elements lay typically 10% from the measured ones, and within 25% four times in five, though small ones can be far off."}, "notes": ["The gradients are for atoms at rest. Vzz is the tensor's principal value of largest size. A coupling is the size of eQVzz/h, for the isotope's tabulated quadrupole moment Q (Stone, IAEA, INDC(NDS)-0833, 2021). A site's number counts its element's sites in the structure's order."], "caution": "Some of these results are doubtful; see the notes after them.", "structure": {"cell": {"a": 9.471, "b": 5.522, "c": 14.081}, "sites": [["Ca", "8f", 0, 0.1779, 0.1143], ["Ag", "4c", 0, 0.671, 0.25], ["Ag", "8g", 0.249, 0.9212, 0.25], ["Ag", "16h", 0.165, 0.3301, 0.5764]], "relaxed_in": "r²SCAN", "starting_structure": "a calculated one from the Materials Project"}, "values": {"sites": {"Ca": {"Vzz_1e21_V_per_m2": 1.28, "asymmetry": 0.4, "Vzz_axis": "at 82° to its shortest bond (to Ag)", "isotope": "43Ca", "quadrupole_coupling_size_MHz": 1.26, "highest_NQR_line_MHz": 0.266}, "Ag1": {"Vzz_1e21_V_per_m2": 8.37, "asymmetry": 0.75}, "Ag2": {"Vzz_1e21_V_per_m2": -8.64, "asymmetry": 0.6}, "Ag3": {"Vzz_1e21_V_per_m2": -6.34, "asymmetry": 0.47}}}, "ground_state": {"method": "r²SCAN", "program": "dft", "energy_above_hull_meV_per_atom": 0, "magnetic_order": "none"}, "notes_on_the_results": {"notes": ["At Ag1, Ag2 and Ag3, a coarser mesh of k-points may change the gradient by up to a quarter, or by 0.04 × 10²¹ V/m² where it is small."]}, "run_times": {"this_property": ["r²SCAN single point with electric field gradients, 2 runs (18 atoms): 26 s (240 k-points) and 43 s (576 k-points) on 16 vCPUs (AMD EPYC)."]}}